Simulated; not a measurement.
{"formula": "Ti7Bi", "space_group": "I4/mmm", "property": "magnetic ground state among collinear orders", "method": {"name": "r²SCAN", "program": "dft", "known_error": "On metals with no moment on V to Ni or in an f shell in our tests, it told rightly whether a magnet has a net moment or is an antiferromagnet in 4 of 7, gave moments to 7 of 18 that have no magnetic order, and made weak magnets' moments several times too large. Its competing phases and elements may have used any of our builds. Put on one zero, their energies agreed within 0.13 meV per atom in nine of ten, but about one magnetic run in fifty ended in another state."}, "notes": ["The moments are spins alone, and a site's is that within a sphere whose radius is about 0.4 of its atom's shortest bond.", "A label such as Ti1 counts that element's sites, in the structure's order.", "The values with spin–orbit coupling rest on a further run, with no atom moved and the spins started along c. All the others leave it out.", "r²SCAN can give a metal moments that are too large, or that the real one lacks, and can choose the wrong order."], "caution": "Some of these results are doubtful; see the notes after them.", "values": {"magnetic_order": "antiferromagnetic", "kind_of_order_is_decided_in_this_method": true, "net_moment_μB_per_formula_unit": 0.0, "site_moments_μB": {"Ti1": [1.23, -1.23], "Ti2": [0.08, -0.08], "Ti3": [0.16, -0.16, 0.05, -0.05]}, "with_spin_orbit": {"sizes_of_spin_moments_μB": {"Ti": {"from": 0.05, "to": 1.25}}}, "without_it_on_the_same_k_points": {"sizes_of_spin_moments_μB": {"Ti": {"from": 0.05, "to": 1.24}}}, "list_of_orders": [{"order": "the ground state's order (spins opposed in half of the Ti1–Ti1 pairs at 4.09 Å and half at 9.19 Å)", "energy_meV_per_magnetic_atom": -55}, {"order": "spins opposed in all of the Ti1–Ti1 pairs at 4.09 Å and half at 9.19 Å", "energy_meV_per_magnetic_atom": -11.7}, {"order": "parallel spins (0.9 μB on Ti)", "energy_meV_per_magnetic_atom": 0}, {"order": "spins opposed in none of the Ti1–Ti1 pairs at 4.09 Å and all at 9.19 Å (0.8 μB on Ti)", "energy_meV_per_magnetic_atom": 31}]}, "structure": {"cell": {"a": 4.094, "c": 17.449}, "sites": [["Ti", "2a", 0, 0, 0], ["Ti", "4e", 0, 0, 0.2514], ["Ti", "8g", 0, 0.5, 0.1339], ["Bi", "2b", 0, 0, 0.5]], "relaxed_in": "r²SCAN", "starting_structure": "a calculated one from the Alexandria database"}, "ground_state": {"method": "r²SCAN", "program": "dft", "energy_above_hull_meV_per_atom": 32}, "notes_on_the_results": {"notes": ["By their coarse meshes of k-points, the list's energies can be several meV off.", "Spins are opposed in half of the Ti1–Ti1 pairs at 4.09 Å and in all at 5.79 Å. The spins form alternating (101) layers, 4.0 Å apart.", "This is the lowest state found from five collinear starts. The list's distances and energies, per magnetic atom, are from rougher runs with fewer k-points, on the structure relaxed from parallel spins. With the two compared states relaxed and with the full k-points, this state lies 58 meV per magnetic atom below parallel spins. The list leaves out the state without moments, which lies at +69. The atoms that count as magnetic here are 1/7 of the Ti.", "In its magnetic order, a distortion strains the crystal by up to 0.2%, which is averaged out in the structure that is given."]}}